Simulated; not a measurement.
{"formula": "C9H10N4O2S", "space_group": "P-1", "property": "electric field gradients and quadrupole couplings", "method": {"name": "r²SCAN+rVV10", "program": "dft", "known_error": "In our tests on 74 crystals, 83 quadrupole couplings of various elements lay typically 10% from the measured ones, and within 25% four times in five, though small ones can be far off."}, "notes": ["The gradients are for atoms at rest. Vzz is the tensor's principal value of largest size. A coupling is the size of eQVzz/h, for the isotope's tabulated quadrupole moment Q (Stone, IAEA, INDC(NDS)-0833, 2021). A site's number counts its element's sites in the structure's order.", "Our tests had no ²H, and no ¹⁴N in a molecule. Where water or a CH₃, NH₃ or NH₄ group turns, a measured coupling is an average, and can be far smaller."], "caution": "The crystal's structure or ground state is in some doubt; see the notes after the results.", "structure": {"cell": {"a": 7.315, "b": 9.193, "c": 8.997, "alpha": 62.19, "beta": 73.93, "gamma": 68.46}, "sites": [["C", "2i", 0.1312, 0.2269, 0.4784], ["C", "2i", 0.1684, 0.1964, 0.9119], ["C", "2i", 0.1919, 0.4891, 0.8283], ["C", "2i", 0.2067, 0.0247, 0.0169], ["C", "2i", 0.229, 0.3069, 0.9435], ["C", "2i", 0.3063, 0.5942, 0.8287], ["C", "2i", 0.302, 0.9617, 0.1578], ["C", "2i", 0.3296, 0.2383, 0.0841], ["C", "2i", 0.3655, 0.0663, 0.1926], ["H", "2i", 0.0752, 0.8008, 0.612], ["H", "2i", 0.0951, 0.2459, 0.8019], ["H", "2i", 0.1671, 0.9386, 0.9891], ["H", "2i", 0.1843, 0.461, 0.3759], ["H", "2i", 0.3424, 0.6846, 0.7004], ["H", "2i", 0.2215, 0.6676, 0.9053], ["H", "2i", 0.3321, 0.2956, 0.5293], ["H", "2i", 0.3774, 0.32, 0.1123], ["H", "2i", 0.4419, 0.0148, 0.3014], ["H", "2i", 0.4457, 0.5128, 0.879], ["O", "2i", 0.2683, 0.6947, 0.2396], ["O", "2i", 0.4242, 0.7238, 0.3919], ["N", "2i", 0.0148, 0.7122, 0.62], ["N", "2i", 0.0577, 0.547, 0.7305], ["N", "2i", 0.2231, 0.3368, 0.4585], ["N", "2i", 0.3344, 0.7826, 0.2697], ["S", "2i", 0.1881, 0.0202, 0.617]], "relaxed_in": "r²SCAN+rVV10", "starting_structure": "a measured one from the Crystallography Open Database"}, "values": {"sites": {"C1": {"Vzz_1e21_V_per_m2": 2.61, "asymmetry": 0.73}, "C2": {"Vzz_1e21_V_per_m2": 3.04, "asymmetry": 0.23}, "C3": {"Vzz_1e21_V_per_m2": 2.13, "asymmetry": 0.44}, "C4": {"Vzz_1e21_V_per_m2": 3.45, "asymmetry": 0.26}, "C5": {"Vzz_1e21_V_per_m2": 3.16, "asymmetry": 0.3}, "C6": {"Vzz_1e21_V_per_m2": 0.85, "asymmetry": 0.69}, "C7": {"Vzz_1e21_V_per_m2": -3.03, "asymmetry": 0.76}, "C8": {"Vzz_1e21_V_per_m2": 2.63, "asymmetry": 0.1}, "C9": {"Vzz_1e21_V_per_m2": 3.63, "asymmetry": 0.29}, "H1": {"Vzz_1e21_V_per_m2": 3.02, "asymmetry": 0.21, "isotope": "2H", "quadrupole_coupling_size_MHz": 0.208, "highest_NQR_line_MHz": 0.167}, "H2": {"Vzz_1e21_V_per_m2": 2.86, "asymmetry": 0.05, "isotope": "2H", "quadrupole_coupling_size_MHz": 0.198, "highest_NQR_line_MHz": 0.151}, "H3": {"Vzz_1e21_V_per_m2": 2.89, "asymmetry": 0.03, "isotope": "2H", "quadrupole_coupling_size_MHz": 0.2, "highest_NQR_line_MHz": 0.151}, "H4": {"Vzz_1e21_V_per_m2": 3.52, "asymmetry": 0.13, "isotope": "2H", "quadrupole_coupling_size_MHz": 0.243, "highest_NQR_line_MHz": 0.19}, "H5": {"Vzz_1e21_V_per_m2": 2.73, "asymmetry": 0.04, "isotope": "2H", "quadrupole_coupling_size_MHz": 0.189, "highest_NQR_line_MHz": 0.143}, "H6": {"Vzz_1e21_V_per_m2": 2.71, "asymmetry": 0.02, "isotope": "2H", "quadrupole_coupling_size_MHz": 0.188, "highest_NQR_line_MHz": 0.142}, "H7": {"Vzz_1e21_V_per_m2": 3.52, "asymmetry": 0.16, "isotope": "2H", "quadrupole_coupling_size_MHz": 0.243, "highest_NQR_line_MHz": 0.192}, "H8": {"Vzz_1e21_V_per_m2": 2.9, "asymmetry": 0.07, "isotope": "2H", "quadrupole_coupling_size_MHz": 0.201, "highest_NQR_line_MHz": 0.154}, "H9": {"Vzz_1e21_V_per_m2": 2.77, "asymmetry": 0.06, "isotope": "2H", "quadrupole_coupling_size_MHz": 0.192, "highest_NQR_line_MHz": 0.147}, "H10": {"Vzz_1e21_V_per_m2": 2.83, "asymmetry": 0.04, "isotope": "2H", "quadrupole_coupling_size_MHz": 0.195, "highest_NQR_line_MHz": 0.149}, "O1": {"Vzz_1e21_V_per_m2": -21.9, "asymmetry": 0.74, "isotope": "17O", "quadrupole_coupling_size_MHz": 13.6, "highest_NQR_line_MHz": 3.74}, "O2": {"Vzz_1e21_V_per_m2": -21.9, "asymmetry": 0.73, "isotope": "17O", "quadrupole_coupling_size_MHz": 13.6, "highest_NQR_line_MHz": 3.76}, "N1": {"Vzz_1e21_V_per_m2": -8.64, "asymmetry": 0.58, "Vzz_axis": "at 88° to the line to its nearest atom, an H", "isotope": "14N", "quadrupole_coupling_size_MHz": 4.27, "highest_NQR_line_MHz": 3.83}, "N2": {"Vzz_1e21_V_per_m2": -10.7, "asymmetry": 0.36, "Vzz_axis": "at 45° to its shortest bond (to C)", "isotope": "14N", "quadrupole_coupling_size_MHz": 5.3, "highest_NQR_line_MHz": 4.45}, "N3": {"Vzz_1e21_V_per_m2": -6.92, "asymmetry": 0.36, "Vzz_axis": "at 89° to the line to its nearest atom, an H", "isotope": "14N", "quadrupole_coupling_size_MHz": 3.42, "highest_NQR_line_MHz": 2.87}, "N4": {"Vzz_1e21_V_per_m2": -2.58, "asymmetry": 0.27, "Vzz_axis": "at 61° to its shortest bond (to O)", "isotope": "14N", "quadrupole_coupling_size_MHz": 1.28, "highest_NQR_line_MHz": 1.05}, "S": {"Vzz_1e21_V_per_m2": 20.9, "asymmetry": 0.61, "isotope": "33S", "quadrupole_coupling_size_MHz": 35.1, "highest_NQR_line_MHz": 18.6}}}, "ground_state": {"method": "r²SCAN+rVV10", "program": "dft", "energy_above_hull_meV_per_atom": 324, "magnetic_order": "none"}, "notes_on_the_results": {"notes": ["By Löwdin's projections, N1's p orbital along the axis of Vzz holds 1.57 electrons, and the two across it 1.18 each on average; N2's p orbital along the axis of Vzz holds 1.58 electrons, and the two across it 1.10 each on average; N3's p orbital along the axis of Vzz holds 1.63 electrons, and the two across it 1.29 each on average. These counts move charge from anions to cations, so they compare only between sites with like neighbours, and to about 0.03 electron. In our tests such counts followed large changes of a gradient, but not always those of about 10%.", "The remaining notes are on the crystal's structure and ground state.", "Its volume ends 8% smaller than in the measured structure from which it began. The calculation leaves out thermal and zero-point expansion.", "In our tests on crystals of molecules, so narrow a gap in r²SCAN+rVV10 was typically 25 to 40% narrower than HSE06's, which may itself be too narrow."]}, "run_times": {"this_property": ["r²SCAN+rVV10 single point with electric field gradients (52 atoms, 80 k-points): 19 s on 16 vCPUs (AMD EPYC).", "r²SCAN+rVV10 single point (52 atoms, 80 k-points): 25 s on 16 vCPUs (AMD EPYC).", "Together these used 12 vCPU-minutes."]}}